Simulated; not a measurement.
{"formula": "Cs2PbO3", "space_group": "Cmcm", "property": "relaxed structure and formation energy", "method": {"name": "r²SCAN", "program": "dft", "known_error": "On oxides and halides in our tests, it missed measured formation enthalpies by 0.07 eV per atom and volumes by 1% on average. Its competing phases and elements may have used any of our builds. Put on one zero, their energies agreed within 0.13 meV per atom in nine of ten, but about one magnetic run in fifty ended in another state."}, "notes": ["A learned potential took the relaxation's first steps, and DFT finished it. No distortion of lower symmetry was looked for, except any that an order of spins or orbitals brings, so the crystal may be unstable against one.", "The values with spin–orbit coupling rest on a further run, with no atom moved. All the others leave it out. In our tests on four compounds of Pb, formation energies lay 0.12 eV per atom below measured enthalpies on average without the coupling, and 0.03 below with it.", "The hull is built from a list of measured and predicted phases of these elements, in the same method. Most of those were relaxed by a learned potential and then loosely by DFT, which in a few left the potential's cell as it was.", "Without spin–orbit coupling, which lowers free atoms of Tl, Pb, Bi and Po, the cohesive energy is too high.", "A label such as O1 counts that element's sites, in the structure's order.", "The formation energy is relative to bcc Cs, fcc Pb and O₂ molecules.", "The gap in r²SCAN is typically 20 to 30% too narrow, by our tests."], "structure": {"cell": {"a": 11.377, "b": 7.846, "c": 6.087}, "sites": [["Cs", "8g", 0.1627, 0.146, 0.25], ["Pb", "4c", 0, 0.5888, 0.25], ["O", "4c", 0, 0.8489, 0.25], ["O", "8e", 0.3757, 0, 0]], "relaxed_in": "r²SCAN", "before_relaxation": {"source": "a calculated one from the Materials Project", "space_group": "Cmc2_1", "cell": {"a": 11.375, "b": 7.858, "c": 6.099}, "sites": [["Cs", "8b", 0.1626, 0.1466, 0], ["Pb", "4a", 0, 0.4109, 0.4911], ["O", "4a", 0, 0.1511, 0.4744], ["O", "8b", 0.1246, 0.4953, 0.7435]]}}, "values": {"formation_energy_eV_per_atom": -1.354, "energy_above_hull_meV_per_atom": 0, "cohesive_energy_eV_per_atom": 3.47, "band_gap_eV": 2.05, "gap_is_direct": true, "least_direct_gap_eV": 2.05, "density_g_per_cm3": 6.37, "volume_Å3_per_atom": 22.64, "magnetic_order": "none", "formation_energy_with_spin_orbit_eV_per_atom": -1.32, "band_gap_with_spin_orbit_eV": 2.07, "least_direct_gap_with_spin_orbit_eV": 2.07, "dimensions_of_bonding": 3, "is_polar": false, "nearest_neighbours_Å": {"Pb–O": 2.04, "Cs–O": 2.98}, "neighbours": {"Cs": "7 O at 2.98 to 3.56 Å [1 more O at 4.15 Å]", "Pb": "5 O (1 at 2.04 and 4 at 2.19 Å) [PbO₅ square pyramid]", "O1": "1 Pb at 2.04 Å and 6 Cs (2 at 2.98 and 4 at 3.56 Å)", "O2": "2 Pb at 2.19 Å (100° apart) and 4 Cs (2 at 3.08 and 2 at 3.20 Å)"}, "shortest_distances_of_other_pairs_Å": {"Pb–Pb": 3.35, "Cs–Cs": 3.7, "Cs–Pb": 3.86}, "lowest_mixture_of_other_formulas": [{"formula": "Cs4PbO4", "space_group": "P2_1/c", "share_of_atoms": 0.6, "formation_energy_eV_per_atom": -1.359, "structure_is_from": "the Materials Project"}, {"formula": "Cs2Pb3O7", "space_group": "P-1", "share_of_atoms": 0.4, "formation_energy_eV_per_atom": -1.198, "structure_is_from": "our own calculations"}], "energy_above_that_mixture_meV_per_atom": -59}, "notes_on_the_results": {"notes": ["The crystal's relaxation began in space group Cmc2_1 with 12 atoms in the primitive cell, and ended within 0.03 Å of the higher symmetry of space group Cmcm.", "Through its 5 O, Pb shares edges with 2 Pb. That count leaves out Cs.", "Another structure of this formula, one from the Materials Project in space group Cmc2_1, is level with the crystal, and has nearly the same volume.", "The relaxed crystal is itself among the listed phases, one from the Materials Project, and the Materials Project or the COD lists a sample in that entry's space group, which needn't be the relaxed crystal's.", "No moments survive from a start with parallel spins.", "The band gap is direct, at Γ. The valence bands are as high at a point near k = (0.33, 0, 0), to within 0.01 eV. Here k is in the reciprocal axes of the conventional cell."]}, "run_times": {"relaxation_and_ground_state": ["The learned potential PET-MAD, first guess at the structure, which DFT may not use (12 atoms): 11 s on 4 vCPUs (Intel Xeon).", "r²SCAN single point, 2 runs (12 atoms): 6 s (24 k-points) and 13 s (36 k-points, spin-polarised) on 4 vCPUs (AMD EPYC).", "r²SCAN relaxation (12 atoms, 36 k-points, 10 steps): 52 s on 4 vCPUs (AMD EPYC).", "r²SCAN relaxation (12 atoms, 144 k-points, 2 steps): 10 s on 16 vCPUs (AMD EPYC).", "r²SCAN single point with band energies, 2 runs (12 atoms, 36 k-points): 11 s (bands at 17 k-points) and 24 s (bands at 57 k-points) on 4 vCPUs (AMD EPYC).", "r²SCAN+SOC single point with band energies (12 atoms, 24 k-points, bands at 11 k-points): 13 s on 16 vCPUs (AMD EPYC).", "Together these used 14 vCPU-minutes."]}}